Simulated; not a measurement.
{"material": "amorphous SiO₂/largely crystalline HfO₂ with an oxide layer of 50% Ra and 50% Zr, at 10.9×10¹⁴ cations/cm²", "family": "thinner and thicker dipole layers between amorphous silica and largely crystalline hafnia", "design": {"dopant": "Ra", "codopant": "Zr", "share": 50, "cations": 12}, "added_cations_1e14_per_cm2": {"Ra": 5.44, "Zr": 5.44}, "method": "Learned potentials made this structure. NEP89 quenched the two films, and PET-MAD relaxed them, and then, with every mass set to 25 u, melted the middle of the stack at 5000 K, held it at 3200 K for 4.5 ps, cooled it to 1400 K in 9 ps and then to 100 K, and relaxed it. r²SCAN at 500 eV (PAW, Γ point, dipole correction) then relaxed it for up to 12 steps, towards 0.12 eV/Å. Atoms tagged 0 stayed where the potentials put them, and those tagged 2 moved as one body. The undoped stacks' and crystalline oxides' values were calculated beforehand in the DFT code, with the same PAW files. A threshold shift is the vacuum step of a blank, which is the same stack with a layer of HfO₂, less this stack's. The blank's layer has as many cations as this one. What HSE06 adds to the blank is taken from a blank with eight. No cell was tested for whether bonds still join the silica to the hafnia.", "check_against_measurements": "At this dose the method failed its check. With La, Al and Y, mean shifts from the blank were 0.37 V off, where predicting no shift gives 0.29, though the three came out in the measured order. From the stack with no layer, which wasn't the check's zero, they were 0.20 V off. The measured values were interpolated or scaled from other doses, and the other elements and quantities are unchecked at this one. No measured shift was compared for Ra. No measured shift was compared for Zr.", "limits": "There is no silicon channel, gate metal or fixed charge, and the layer was put at the interface by hand. The potentials have no explicit long-range electrostatics. PET-MAD's energies favour large dipoles more than r²SCAN's do, so it probably exaggerates differences between layers. The slab's free faces can set its gap. The melt's height is fixed by an assumed volume for each oxide, which the added thickness mostly repeats.", "note": "This is one small glass. Its step scatters from glass to glass by 0.6 to 1.2 V, depending on the layer, so only the mean of many is a prediction. A state's shares are as the DFT code divides it among the atoms, and another division would give other shares.", "zero_of_the_shifts": "The blank only adds HfO₂ to HfO₂, which should shift nothing, yet its vacuum step lies 0.41 ± 0.05 V from that of the stack with no layer, for an unknown cause. So the zero of these shifts is unsure by about that much, and those from the blank were mostly more negative than the measured ones.", "threshold_shift_of_all_cells_V": {"mean": -0.946, "standard_error": 0.072, "cells": 127, "mean_from_the_stack_with_no_layer": -0.534}, "r2SCAN": {"vacuum_step_hafnia_less_silica_eV": 0.688, "slab_gap_eV": 3.473, "highest_filled_state_shares": {"O": 0.95, "Si": 0.0, "Hf": 0.05, "Zr": 0.0, "Ra": 0.0}, "lowest_empty_state_shares": {"O": 0.64, "Si": 0.17, "Hf": 0.02, "Zr": 0.11, "Ra": 0.05}, "threshold_shift_V": -2.415, "largest_force_left_eV_per_angstrom": 0.292, "dopants": {"Ra": {"effective_coordination_number": 6.59, "oxygen_bond_angstrom": 2.876, "share_of_its_oxygens_on_Si": 0.15, "share_of_its_oxygens_on_Hf": 0.74}, "Zr": {"effective_coordination_number": 4.95, "oxygen_bond_angstrom": 2.069, "share_of_its_oxygens_on_Si": 0.23, "share_of_its_oxygens_on_Hf": 0.62}}, "Si_O_Si_bridges": 44, "oxygens_on_one_Si": 8, "O_O_bonds": 0}, "structure_from_the_learned_potentials": {"cell_angstrom": [10.5, 10.5, 31.0], "elements": "O O O Si O Si Si Si Si O O O Si O O Si O O Si O Si O O Si O Si O Si O Si O O O O O Si O O Si O Si O O O O O O Si O O O O O O O Si O Si Si Si Si O Si O O O O O Si O O O O Hf O Hf Hf O O O O O O O O O Hf Hf O O O Hf O Hf O O O O Hf O Hf O O O Hf O Hf Hf O O O O Hf Hf Hf O Hf Hf O Hf O O O Hf Hf Hf O O O Hf O Hf O O O O O O O O Hf O O O O Zr O Ra Ra O Zr O O O O O O Ra Zr Zr O O Zr Ra O Ra O Zr O O O O Ra O", "tags": "101001111001011111000011000010001111110101010010000100011110101101010100221221221222211121211122222122112111212212211112111122121221112121111222111111111111111111111111111111", "positions_angstrom": [[3.237, 5.262, 9.828], [8.64, 5.703, 7.553], [2.175, 9.796, 9.204], [5.654, 4.928, 6.744], [6.681, 10.021, 8.853], [6.042, 1.008, 9.132], [10.218, 7.628, 13.735], [4.354, 5.435, 10.969], [1.745, 4.87, 9.244], [6.353, 4.644, 8.19], [8.553, 8.902, 7.435], [0.892, 6.979, 12.747], [1.719, 0.686, 8.534], [6.005, 0.889, 12.859], [5.415, 6.651, 10.855], [9.648, 0.34, 11.252], [4.87, 0.774, 10.248], [1.555, 2.517, 12.301], [2.967, 1.622, 5.965], [2.766, 3.223, 5.654], [8.082, 9.222, 8.932], [2.188, 3.916, 8.023], [7.358, 7.931, 9.72], [0.816, 2.585, 10.854], [8.873, 7.211, 5.406], [7.969, 4.474, 8.4], [9.904, 9.843, 5.394], [2.728, 4.519, 6.608], [8.854, 7.894, 12.87], [0.227, 0.651, 5.935], [0.451, 7.987, 6.776], [4.494, 1.259, 5.472], [7.412, 3.054, 12.304], [9.152, 9.958, 9.939], [7.996, 4.425, 10.036], [2.971, 8.412, 9.32], [1.58, 1.714, 9.747], [5.819, 9.205, 11.556], [8.563, 2.838, 6.012], [5.385, 4.136, 11.115], [8.208, 5.837, 5.982], [6.924, 2.11, 9.943], [2.876, 1.287, 7.559], [8.012, 1.881, 14.55], [8.455, 3.114, 7.626], [5.592, 3.574, 5.878], [1.645, 0.481, 17.568], [9.53, 8.482, 6.222], [0.432, 0.506, 7.551], [6.58, 5.996, 5.935], [1.726, 0.815, 5.273], [0.486, 10.388, 11.999], [4.114, 5.325, 6.869], [0.811, 6.047, 8.562], [7.326, 1.817, 5.597], [5.82, 8.097, 10.263], [3.541, 0.184, 12.42], [4.963, 0.187, 11.76], [2.436, 7.213, 12.286], [1.43, 6.865, 7.31], [7.513, 1.599, 13.073], [1.761, 5.754, 6.159], [6.902, 3.479, 10.81], [0.834, 4.132, 10.354], [8.563, 4.352, 5.327], [4.59, 8.572, 9.346], [5.712, 1.647, 7.711], [2.516, 7.729, 10.738], [5.797, 2.002, 6.14], [9.812, 1.943, 10.905], [2.737, 7.598, 7.94], [9.898, 2.016, 5.631], [8.261, 2.873, 23.914], [9.735, 9.872, 25.298], [6.231, 6.135, 19.327], [9.736, 2.872, 25.298], [1.897, 8.122, 24.195], [10.042, 8.368, 21.201], [0.53, 4.62, 25.666], [3.01, 6.372, 23.911], [9.675, 4.341, 21.862], [5.731, 6.374, 23.717], [8.589, 1.123, 25.727], [3.338, 4.622, 25.725], [8.259, 6.375, 23.914], [1.894, 4.501, 22.105], [2.832, 7.18, 20.165], [1.278, 4.676, 18.533], [0.53, 8.123, 25.669], [4.422, 6.628, 21.207], [5.73, 9.872, 23.717], [0.229, 1.639, 18.639], [1.239, 8.146, 18.498], [10.299, 6.326, 21.667], [0.484, 2.871, 23.71], [5.778, 1.122, 25.674], [3.012, 2.872, 23.91], [8.59, 8.124, 25.727], [4.484, 2.871, 25.3], [7.1, 1.392, 21.994], [7.148, 1.123, 24.202], [3.337, 1.123, 25.724], [4.035, 7.626, 18.501], [0.152, 10.374, 19.703], [7.149, 4.623, 24.2], [1.574, 2.898, 19.757], [6.437, 6.439, 21.387], [1.158, 9.729, 21.37], [0.481, 9.871, 23.711], [6.866, 4.585, 22.091], [0.482, 6.373, 23.712], [8.591, 4.625, 25.726], [3.032, 1.903, 16.905], [7.146, 8.124, 24.204], [1.9, 4.621, 24.195], [1.672, 1.129, 22.031], [3.016, 9.386, 17.931], [0.701, 2.953, 21.608], [8.513, 6.311, 20.567], [4.481, 9.872, 25.301], [1.876, 7.91, 22.005], [3.25, 5.183, 19.112], [0.981, 6.034, 20.109], [8.146, 5.251, 18.769], [1.898, 1.123, 24.194], [9.735, 6.373, 25.298], [0.151, 8.97, 14.579], [5.779, 4.622, 25.671], [9.79, 4.078, 18.441], [4.482, 6.371, 25.301], [5.734, 2.871, 23.716], [4.011, 7.984, 15.145], [0.37, 1.265, 14.645], [4.448, 6.21, 15.974], [3.337, 8.122, 25.723], [7.006, 8.134, 22.091], [0.53, 1.123, 25.666], [9.661, 2.102, 20.502], [9.347, 1.471, 17.159], [5.906, 7.835, 14.197], [8.071, 2.994, 21.404], [3.009, 9.873, 23.911], [8.258, 9.873, 23.914], [5.778, 8.122, 25.676], [9.922, 6.594, 14.948], [9.539, 0.117, 15.59], [3.116, 8.166, 13.359], [5.608, 9.957, 21.055], [4.245, 3.648, 21.36], [9.648, 9.237, 17.071], [4.84, 5.508, 17.847], [2.288, 8.4, 16.161], [8.355, 0.362, 12.314], [4.354, 3.514, 17.084], [4.161, 0.733, 18.128], [7.682, 9.408, 19.16], [1.39, 3.017, 17.231], [6.918, 8.166, 16.988], [7.224, 8.9, 13.302], [9.464, 8.648, 19.25], [4.604, 9.364, 16.373], [7.273, 3.476, 19.665], [1.817, 0.831, 13.35], [4.64, 3.98, 14.369], [6.833, 4.891, 17.221], [10.06, 3.902, 15.375], [3.102, 1.746, 14.911], [0.474, 7.621, 16.63], [1.169, 5.72, 16.873], [3.404, 5.777, 12.3], [9.161, 6.9, 18.006], [2.834, 9.365, 20.14], [6.678, 1.879, 17.738], [7.786, 9.76, 14.955]]}, "structure_after_r2SCAN": {"cell_angstrom": [10.5, 10.5, 31.0], "elements": "O O O Si O Si Si Si Si O O O Si O O Si O O Si O Si O O Si O Si O Si O Si O O O O O Si O O Si O Si O O O O O O Si O O O O O O O Si O Si Si Si Si O Si O O O O O Si O O O O Hf O Hf Hf O O O O O O O O O Hf Hf O O O Hf O Hf O O O O Hf O Hf O O O Hf O Hf Hf O O O O Hf Hf Hf O Hf Hf O Hf O O O Hf Hf Hf O O O Hf O Hf O O O O O O O O Hf O O O O Zr O Ra Ra O Zr O O O O O O Ra Zr Zr O O Zr Ra O Ra O Zr O O O O Ra O", "tags": "101001111001011111000011000010001111110101010010000100011110101101010100221221221222211121211122222122112111212212211112111122121221112121111222111111111111111111111111111111", "positions_angstrom": [[3.276, 5.233, 9.774], [8.64, 5.703, 7.553], [2.19, 9.779, 9.158], [5.654, 4.928, 6.744], [6.681, 10.021, 8.853], [6.029, 0.986, 9.118], [10.376, 7.237, 13.533], [4.429, 5.364, 10.894], [1.756, 4.856, 9.267], [6.353, 4.644, 8.19], [8.553, 8.902, 7.435], [0.997, 6.637, 12.482], [1.719, 0.686, 8.534], [5.733, 1.013, 12.59], [5.471, 6.585, 10.735], [9.526, 0.367, 11.238], [4.777, 0.719, 10.098], [1.583, 2.249, 12.339], [2.967, 1.622, 5.965], [2.766, 3.223, 5.654], [8.082, 9.222, 8.932], [2.188, 3.916, 8.023], [7.389, 7.914, 9.682], [0.854, 2.516, 10.926], [8.873, 7.211, 5.406], [7.969, 4.474, 8.4], [9.904, 9.843, 5.394], [2.728, 4.519, 6.608], [8.957, 7.564, 12.757], [0.227, 0.651, 5.935], [0.451, 7.987, 6.776], [4.494, 1.259, 5.472], [7.448, 3.024, 12.271], [9.092, 10.023, 9.895], [8.025, 4.388, 10.017], [3.008, 8.409, 9.309], [1.552, 1.69, 9.74], [5.846, 9.173, 11.485], [8.563, 2.838, 6.012], [5.423, 4.058, 11.022], [8.208, 5.837, 5.982], [6.939, 2.046, 9.936], [2.876, 1.287, 7.559], [7.276, 1.792, 14.547], [8.455, 3.114, 7.626], [5.592, 3.574, 5.878], [1.436, -0.522, 17.024], [9.53, 8.482, 6.222], [0.432, 0.506, 7.551], [6.58, 5.996, 5.935], [1.726, 0.815, 5.273], [0.319, 10.221, 11.857], [4.114, 5.325, 6.869], [0.811, 6.047, 8.562], [7.326, 1.817, 5.597], [5.844, 8.062, 10.221], [3.395, -0.136, 12.11], [4.848, 0.059, 11.588], [2.534, 7.041, 12.203], [1.43, 6.865, 7.31], [7.236, 1.558, 12.997], [1.761, 5.754, 6.159], [6.941, 3.426, 10.786], [0.924, 4.075, 10.414], [8.563, 4.352, 5.327], [4.628, 8.54, 9.28], [5.712, 1.647, 7.711], [2.598, 7.672, 10.694], [5.797, 2.002, 6.14], [9.803, 1.957, 10.941], [2.737, 7.598, 7.94], [9.898, 2.016, 5.631], [8.288, 1.825, 23.653], [9.762, 8.824, 25.037], [6.096, 4.883, 19.228], [9.764, 1.824, 25.038], [1.925, 7.074, 23.934], [9.983, 7.4, 21.0], [0.558, 3.572, 25.405], [3.038, 5.324, 23.65], [9.652, 3.337, 21.613], [5.759, 5.326, 23.456], [8.617, 0.076, 25.466], [3.366, 3.574, 25.464], [8.286, 5.327, 23.654], [1.978, 3.446, 21.859], [2.796, 6.23, 19.971], [1.251, 3.708, 18.418], [0.557, 7.075, 25.408], [4.435, 5.908, 21.007], [5.758, 8.824, 23.456], [0.147, 0.732, 18.525], [1.357, 7.081, 18.393], [10.185, 5.354, 21.464], [0.511, 1.824, 23.45], [5.806, 0.074, 25.413], [3.04, 1.824, 23.649], [8.618, 7.076, 25.466], [4.512, 1.823, 25.04], [7.104, 0.352, 21.73], [7.175, 0.076, 23.941], [3.365, 0.075, 25.463], [4.064, 6.708, 18.276], [0.156, 9.353, 19.418], [7.177, 3.575, 23.94], [1.592, 1.927, 19.551], [6.355, 5.415, 21.244], [1.115, 8.748, 21.13], [0.509, 8.823, 23.451], [6.855, 3.522, 21.822], [0.509, 5.325, 23.451], [8.618, 3.577, 25.465], [2.926, 1.104, 16.715], [7.173, 7.076, 23.943], [1.927, 3.573, 23.934], [1.669, 0.126, 21.78], [3.012, 8.511, 17.787], [0.707, 1.986, 21.414], [8.444, 5.357, 20.311], [4.509, 8.824, 25.041], [1.834, 6.922, 21.759], [3.2, 4.319, 18.926], [0.903, 5.043, 19.962], [8.056, 4.212, 18.597], [1.926, 0.075, 23.934], [9.762, 5.325, 25.037], [0.462, 8.617, 14.181], [5.807, 3.574, 25.41], [9.77, 3.091, 18.356], [4.51, 5.323, 25.04], [5.761, 1.824, 23.456], [4.161, 7.396, 14.996], [0.262, 0.844, 14.536], [4.664, 5.576, 15.698], [3.364, 7.074, 25.462], [7.063, 7.086, 21.858], [0.557, 0.075, 25.405], [9.692, 1.05, 20.339], [9.266, 0.568, 17.09], [6.057, 7.667, 13.99], [8.028, 1.945, 21.106], [3.037, 8.825, 23.65], [8.286, 8.825, 23.653], [5.805, 7.074, 25.415], [10.096, 6.147, 14.7], [10.11, -0.717, 15.722], [3.162, 7.97, 13.319], [5.638, 8.873, 20.739], [4.269, 2.42, 21.026], [9.809, 8.137, 16.892], [4.793, 4.732, 17.647], [2.387, 7.434, 16.002], [8.203, 0.372, 12.294], [4.222, 2.739, 16.833], [3.87, -0.06, 18.058], [7.651, 8.302, 18.79], [1.264, 2.054, 17.103], [7.29, 7.043, 16.392], [7.46, 8.73, 13.234], [9.402, 7.583, 19.036], [4.686, 8.638, 16.364], [7.276, 2.334, 19.324], [1.716, 0.373, 13.267], [4.508, 3.303, 14.202], [6.919, 4.203, 16.933], [9.735, 3.177, 15.403], [3.077, 0.985, 14.73], [0.647, 6.544, 16.567], [1.206, 4.643, 16.659], [3.529, 5.65, 12.24], [9.256, 5.815, 17.794], [2.836, 8.434, 19.931], [6.577, 0.727, 17.155], [8.17, 9.39, 14.902]]}, "run_times": ["melt and quench of 2 cells with the learned potential PET-MAD, 64 runs (174 atoms): 2,303 to 6,166 s each on 4 vCPUs (AMD EPYC, Intel Xeon).", "r²SCAN relaxation, 127 runs (174 atoms): 258 to 2,136 s each on 16 vCPUs (AMD EPYC, Intel Xeon).", "HSE06 single point, 4 runs (174 atoms): 678 to 1,135 s each on 16 vCPUs (AMD EPYC)."]}